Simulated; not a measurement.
{"formula": "BaCaZnF6", "space_group": "Imma", "property": "Bader charges", "method": {"name": "r²SCAN, with Bader's analysis of the density", "program": "our DFT code", "known_error": "In our tests on over 100 crystals, our DFT code's and VASP's mean charges of an element differed by 0.01 e in the median, and by about 0.3 e at most, in perchlorates, where our DFT code's match a calculation with all the electrons."}, "notes": ["A Bader charge is not an oxidation state: in a salt it's usually smaller, and in an alloy it also counts how the atoms share the space.", "Our own script averages the atoms' charges, and gives any maximum of the density on a bond between two like atoms of a non-metal or metalloid to those atoms.", "The remaining notes are on the crystal's structure and ground state.", "The gap of a halide in r²SCAN is typically 25 to 35% too narrow, by our tests."], "structure": {"cell": {"a": 7.146, "b": 7.309, "c": 10.106}, "sites": [["Ba", "4e", 0, 0.25, 0.5859], ["Ca", "4a", 0, 0, 0], ["Zn", "4c", 0.25, 0.25, 0.25], ["F", "4e", 0, 0.25, 0.1511], ["F", "4e", 0, 0.25, 0.8663], ["F", "16j", 0.201, 0.0568, 0.3845]], "relaxed_in": "r²SCAN", "starting_structure": "a calculated one from the Alexandria database"}, "values": {"mean_charges_e": {"Ba": 1.75, "Ca": 1.7, "Zn": 1.5, "F": -0.82}, "mean_basin_volumes_Å3": {"Ba": 24.9, "Ca": 11.7, "Zn": 8.5, "F": 14.5}}, "ground_state": {"method": "r²SCAN", "program": "our DFT code", "energy_above_hull_meV_per_atom": 61, "magnetic_order": "none"}, "run_times": {"this_property": ["Our DFT code, r²SCAN single point with Bader charges (18 atoms, 144 k-points): 24 s on 4 vCPUs (Intel Xeon)."]}}